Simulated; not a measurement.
{"formula": "LaZn9Ga3", "space_group": "C2/m", "property": "electric field gradients and quadrupole couplings", "method": {"name": "r²SCAN", "program": "dft", "known_error": "In our tests on 74 crystals, 83 quadrupole couplings of various elements lay typically 10% from the measured ones, and within 25% four times in five, though small ones can be far off."}, "notes": ["The gradients are for atoms at rest. Vzz is the tensor's principal value of largest size. A coupling is the size of eQVzz/h, for the isotope's tabulated quadrupole moment Q (Stone, IAEA, INDC(NDS)-0833, 2021). A site's number counts its element's sites in the structure's order."], "caution": "Some of these results are doubtful; see the notes after them.", "values": {"sites": {"La": {"Vzz_1e21_V_per_m2": 2.54, "asymmetry": 0.78, "isotope": "139La", "quadrupole_coupling_size_MHz": 12.6, "highest_NQR_line_MHz": 2.53}, "Zn1": {"Vzz_1e21_V_per_m2": 2.19, "asymmetry": 0.59, "isotope": "67Zn", "quadrupole_coupling_size_MHz": 6.46, "highest_NQR_line_MHz": 1.83}, "Zn2": {"Vzz_1e21_V_per_m2": -1.23, "asymmetry": 0.98, "isotope": "67Zn", "quadrupole_coupling_size_MHz": 3.63, "highest_NQR_line_MHz": 0.963}, "Zn3": {"Vzz_1e21_V_per_m2": 4.66, "asymmetry": 0.9, "isotope": "67Zn", "quadrupole_coupling_size_MHz": 13.7, "highest_NQR_line_MHz": 3.7}, "Ga1": {"Vzz_1e21_V_per_m2": -3.73, "asymmetry": 0.32, "Vzz_axis": "at 53° to its shortest bond (to Zn)", "isotope": "69Ga", "quadrupole_coupling_size_MHz": 15.4, "highest_NQR_line_MHz": 7.84}, "Ga2": {"Vzz_1e21_V_per_m2": 4.81, "asymmetry": 0.69, "Vzz_axis": "at 82° to its shortest bond (to Zn)", "isotope": "69Ga", "quadrupole_coupling_size_MHz": 19.9, "highest_NQR_line_MHz": 10.7}}}, "structure": {"cell": {"a": 5.5, "b": 12.439, "c": 6.763, "beta": 112.05}, "sites": [["La", "2a", 0, 0, 0], ["Zn", "2d", 0, 0.5, 0.5], ["Zn", "8j", 0.1102, 0.3902, 0.2222], ["Zn", "8j", 0.2138, 0.1786, 0.3634], ["Ga", "2c", 0, 0, 0.5], ["Ga", "4e", 0.25, 0.25, 0]], "relaxed_in": "r²SCAN", "starting_structure": "a calculated one from the Alexandria database"}, "ground_state": {"method": "r²SCAN", "program": "dft", "energy_above_hull_meV_per_atom": 85, "magnetic_order": "none"}, "notes_on_the_results": {"notes": ["By Löwdin's projections, Ga1's p orbital along the axis of Vzz holds 1.09 electrons, and the two across it 1.10 each on average; Ga2's p orbital along the axis of Vzz holds 0.87 electrons, and the two across it 1.09 each on average. These counts move charge from anions to cations, so they compare only between sites with like neighbours, and to about 0.03 electron. In our tests such counts followed large changes of a gradient, but not always those of about 10%.", "At La, Zn1, Zn2 and Zn3, a coarser mesh of k-points may change the gradient by up to a quarter, or by 0.04 × 10²¹ V/m² where it is small.", "Where the asymmetry is near 1, Vzz's sign and axis say little."]}, "run_times": {"this_property": ["r²SCAN single point with electric field gradients, 2 runs (13 atoms): 19 s (432 k-points) and 35 s (900 k-points) on 16 vCPUs (AMD EPYC).", "r²SCAN single point (13 atoms, 432 k-points): 40 s on 16 vCPUs (AMD EPYC).", "Together these used 25 vCPU-minutes."]}}